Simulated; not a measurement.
{"formula": "Rb2KSnBr5", "space_group": "Cmc2_1", "property": "Mössbauer parameters", "of": {"nucleus": "119Sn"}, "method": {"name": "r²SCAN+rVV10", "program": "dft", "known_error": "In our tests its isomer shifts missed 27 measured ones by 0.12 mm/s on average, and its splittings were typically a quarter off, and too large for tin(II)."}, "notes": ["The parameters are for atoms at rest. Velocities are for the γ ray of 23.87 keV. The splitting has the sign of eQVzz, for the excited level's tabulated quadrupole moment Q of −132 mb (Stone, IAEA, INDC(NDS)-0833, 2021).", "The isomer shift is against CaSnO₃ or SnO₂, from the density at the nucleus by a straight line that is fitted to the measured shifts of 27 sites. How well it ranks similar crystals hasn't been tested.", "Spin–orbit coupling is left out, which can move the gradients at and beside Sn. In our tests it moved some heavy elements' by next to nothing, and Bi's in Bi₂Se₃ by over half.", "The remaining notes are on the crystal's structure and ground state.", "The gap of a halide in r²SCAN+rVV10 is typically 25 to 35% too narrow, by our tests.", "With spin–orbit coupling a gap in r²SCAN+rVV10 is usually too narrow, so it needn't be nearer the real one than the gap without."], "caution": "The crystal's structure or ground state is in some doubt; see the notes after the results.", "structure": {"cell": {"a": 5.481, "b": 18.569, "c": 12.378}, "sites": [["Rb", "4a", 0, 0.1212, 0], ["Rb", "4a", 0, 0.1208, 0.3794], ["K", "4a", 0, 0.2185, 0.6784], ["Sn", "4a", 0, 0.4498, 0.218], ["Br", "4a", 0, 0.0386, 0.6614], ["Br", "4a", 0, 0.3043, 0.0279], ["Br", "4a", 0, 0.3083, 0.337], ["Br", "4a", 0, 0.3868, 0.6853], ["Br", "4a", 0, 0.5019, 0.9281]], "relaxed_in": "r²SCAN+rVV10", "starting_structure": "a calculated one from the Alexandria database"}, "values": {"sites": {"Sn": {"isomer_shift_mm_per_s": 4.05, "quadrupole_splitting_mm_per_s": -0.49, "Vzz_1e21_V_per_m2": 5.66, "asymmetry": 0.51, "Vzz_axis": "towards a neighbouring Br"}}}, "ground_state": {"method": "r²SCAN+rVV10", "program": "dft", "energy_above_hull_meV_per_atom": 54, "magnetic_order": "none"}, "notes_on_the_results": {"notes": ["By Löwdin's projections, Sn's valence shell holds 1.92 s and 1.53 p electrons, of which the p orbital along the axis of Vzz holds 0.49 electrons, and the two across it 0.52 each on average. These counts move charge from anions to cations, so they compare only between sites with like neighbours, and to about 0.03 electron. In our tests an imbalance of under 0.2 electron followed the gradient poorly. In a few test crystals an s electron was worth about +3.6 mm/s of shift, and a p electron −0.4.", "The remaining notes are on the crystal's structure and ground state.", "The crystal's relaxation moved far from the starting structure."]}, "run_times": {"this_property": ["r²SCAN+rVV10 single point with electric field gradients (18 atoms, 81 k-points): 19 s on 16 vCPUs (Intel Xeon).", "r²SCAN+rVV10 single point (18 atoms, 81 k-points): 38 s on 16 vCPUs (Intel Xeon).", "Together these used 15 vCPU-minutes."]}}